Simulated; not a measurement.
{"material": "amorphous Si₇₄Mg₁₈B₈ oxynitride with 15% N", "nominal_atomic_percent": {"B": 3.01, "Mg": 6.78, "N": 9.35, "O": 52.99, "Si": 27.86}, "how_its_cells_were_made": "The learned potential PET-MAD-S 1.6 cooled 6 melts of about 97 atoms (starting temperature 4000 to 4500 K) at 110 to 120 K/ps, with its pressure corrected to DFT's, to 45% of their starting temperature, and then to 300 K in a few ps. VASP, in r²SCAN+rVV10 without spin, then relaxed each glass's atoms and volume at 0 K. Springs kept the hot anions from pairing. So fast a quench leaves more disorder than a real glass has, and the composition may really crystallise or unmix.", "cell": "Number 1 of 6. One cell's values scatter about the glass's.", "atoms_in_the_cell": {"B": 3, "Mg": 7, "N": 9, "O": 52, "Si": 27}, "structure": {"method": "A learned potential's quench, last relaxed in r²SCAN+rVV10 by our DFT code.", "cubic_cell_side_angstrom": 10.958, "positions_angstrom": {"B": [[6.78, 8.45, 4.89], [9.74, 10.12, 3.6], [9.72, 2.64, 4.65]], "Mg": [[7.27, 0.66, 4.84], [5.79, 3.36, 7.05], [8.43, 4.12, 9.51], [5.53, 6.06, 3.09], [7.65, 9.8, 2.66], [7.93, 4.25, 4.31], [9.3, 7.25, 4.61]], "N": [[3.76, 9.16, 5.19], [8.42, 2.53, 5.24], [6.43, 9.65, 4.3], [10.91, 1.85, 4.97], [6.64, 6.73, 7.45], [5.67, 2.03, 0.87], [0.22, 10.3, 3.38], [7.05, 4.43, 0.08], [6.76, 1.21, 6.84]], "O": [[8.88, 6.24, 0.83], [2.3, 0.27, 8.42], [6.2, 6.79, 1.23], [1.19, 5.09, 3.91], [9.22, 8.87, 3.64], [6.08, 4.65, 5.53], [1.74, 7.75, 3.28], [10.3, 4.12, 9.21], [2.44, 6.77, 5.56], [10.0, 6.25, 3.19], [3.8, 3.12, 4.04], [0.49, 1.83, 2.21], [8.83, 0.2, 3.56], [2.14, 4.23, 8.95], [7.66, 3.45, 7.84], [2.11, 9.69, 1.49], [7.31, 5.24, 2.79], [2.33, 0.93, 3.8], [10.94, 8.2, 1.56], [4.61, 10.9, 7.61], [1.94, 8.77, 7.2], [8.44, 8.76, 1.1], [4.48, 9.79, 2.59], [9.82, 3.69, 3.73], [9.5, 1.43, 7.39], [4.87, 0.7, 4.38], [7.87, 8.38, 5.78], [5.01, 6.6, 9.72], [3.51, 5.67, 3.32], [8.73, 10.02, 9.82], [10.06, 7.76, 10.22], [2.5, 3.48, 1.75], [6.53, 8.52, 10.26], [1.0, 2.63, 10.62], [4.08, 2.42, 8.37], [4.07, 7.42, 7.39], [4.98, 4.35, 1.94], [9.06, 8.22, 7.94], [0.58, 10.92, 6.58], [4.11, 8.19, 0.6], [8.39, 5.79, 5.5], [0.2, 9.72, 8.87], [6.21, 7.15, 4.72], [0.83, 2.41, 7.76], [0.11, 4.35, 1.56], [4.36, 4.0, 10.45], [4.26, 10.73, 0.15], [6.29, 0.47, 9.54], [6.75, 9.54, 7.78], [3.17, 1.66, 6.16], [6.85, 10.59, 0.89], [4.62, 4.84, 7.96]], "Si": [[7.54, 8.23, 7.38], [7.62, 9.55, 10.87], [1.02, 9.01, 2.5], [0.72, 3.36, 9.13], [8.15, 2.2, 6.9], [5.6, 3.6, 0.52], [7.45, 5.57, 1.22], [3.69, 9.65, 1.21], [10.75, 4.89, 3.07], [0.01, 1.47, 6.68], [1.31, 10.11, 7.77], [2.17, 6.39, 4.03], [9.81, 8.95, 9.18], [3.11, 8.12, 6.25], [4.75, 9.96, 4.19], [5.67, 0.63, 0.11], [3.7, 3.9, 9.02], [6.17, 0.1, 7.95], [3.47, 1.06, 7.65], [6.86, 6.02, 5.88], [3.54, 1.61, 4.59], [9.66, 7.65, 0.82], [3.6, 4.06, 2.74], [0.72, 0.99, 3.61], [1.01, 3.03, 1.24], [5.07, 6.45, 8.13], [5.43, 7.53, 10.94]]}}, "density": {"method": "The volume that VASP's r²SCAN+rVV10 gave after the learned potential's quench.", "known_error": "It was 4% from the measured density (root mean square) in 45 oxide glasses and dense films.", "g_per_cm3": 2.42}, "thermal_conductivity": {"method": "Calculated by the harmonic theory of Allen and Feldman, in r²SCAN+rVV10 without spin, by our plane-wave PAW DFT code. That relaxed the cell's atoms again at its volume, to 0.003 eV/Å, and found its force constants by perturbation theory, at 500 eV and Γ. They were interpolated to 4×4×4 wavevectors, with the long-ranged forces of the Born charges. A mode's diffusivity sums its couplings to the others by the heat flux, and we gave that sum's delta function a Gaussian's standard deviation of 1.6 meV, which is four spacings of the lower half of the modes. The modes have Bose–Einstein statistics, and the structure is frozen at every temperature. Anharmonicity, the long free paths of sound waves, any electrons' heat and a film's interfaces are left out.", "known_error": "It usually reads low, and it failed its check on films. For about 55 bulk oxide glasses at room temperature, it gave a median 0.8 of the measured value, and 0.65 to 1.1 for eight in ten. About a quarter of those were measured as diffusivities, which we multiplied by our own heat capacities. For 19 oxide and nitride films the median was 0.8 too, but that range was 0.5 to 1.6, and it predicted the changes between one laboratory's films no better than assuming none. In–Zn and In–Ga–Zn oxides read 0.45 to 0.75, and no oxide of Hf or Zr could be checked. Other temperatures are nearly unchecked, and the cold values can be much lower still, as Si₃N₄'s was at 100 K.", "at_300_k_w_per_m_k": 1.02, "along_x_y_and_z_at_300_k_w_per_m_k": [1.02, 0.995, 1.05], "by_temperature_w_per_m_k": {"100 K": 0.476, "150 K": 0.689, "200 K": 0.839, "250 K": 0.945, "300 K": 1.02, "400 K": 1.13, "500 K": 1.19, "600 K": 1.23}}, "dielectric_response": {"method": "Perturbation theory in r²SCAN+rVV10 by our DFT code, on a shifted 2×2×2 mesh, with the ions' part from the harmonic modes at Γ. One soft mode can dominate that part in a cell.", "known_error": "These weren't themselves checked against measurements. In 356 oxide cells both constants were a median 2% above those of a method in VASP, whose static constant erred by about 25% against measured oxides. That one was 1.6 to 1.8 times too high for five of nine films with much La or Zr, and only 0.4 to 0.6 of the four highest measured constants, those of Nb₂O₅, SrTa₂O₆, LaLuO₃ and a bismuth borate.", "electronic_dielectric_constant": 2.47, "static_dielectric_constant": 5.19, "mean_born_charges_e": {"B": 1.91, "Mg": 1.98, "N": -1.99, "O": -1.71, "Si": 3.23}}, "run_times": ["r²SCAN+rVV10 relaxation, perturbation theory with a field and Allen–Feldman sums in our DFT code (98 atoms): 439 s on 16 vCPUs (AMD EPYC)."]}